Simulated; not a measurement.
{"formula": "YPdSn", "space_group": "P-62m", "property": "electric field gradients and quadrupole couplings", "method": {"name": "r²SCAN", "program": "our DFT code", "known_error": "In our tests on 74 crystals, 83 quadrupole couplings of various elements lay typically 10% from the measured ones, and within 25% four times in five, though small ones can be far off."}, "notes": ["The gradients are for atoms at rest. Vzz is the tensor's principal value of largest size. A coupling is the size of eQVzz/h, for the isotope's tabulated quadrupole moment Q (Stone, IAEA, INDC(NDS)-0833, 2021). A site's number counts its element's sites in the structure's order.", "Spin–orbit coupling is left out, which can move the gradients at and beside Sn. In our tests it moved some heavy elements' by next to nothing, and Bi's in Bi₂Se₃ by over half.", "The gradient at Pd is what is left of large parts that cancel. In our repeats of gradients over 0.3 × 10²¹ V/m² that passed our other checks, our DFT code's and VASP's sizes differed by over a quarter at 3 of 36 sites of Pd and 12 of 55 of Pt.", "The remaining notes are on the crystal's structure and ground state.", "A crystal with this formula and space group has been made, but this one began from another, predicted structure, and needn't have the same arrangement of atoms."], "caution": "Some of these results are doubtful; see the notes after them.", "values": {"sites": {"Y": {"Vzz_1e21_V_per_m2": 2.12, "asymmetry": 0.93}, "Pd": {"Vzz_1e21_V_per_m2": 1.85, "asymmetry": 0.46, "Vzz_axis": "along c", "isotope": "105Pd", "quadrupole_coupling_size_MHz": 29.5, "highest_NQR_line_MHz": 8.52}, "Sn1": {"Vzz_1e21_V_per_m2": -3.35, "asymmetry": 0.0}, "Sn2": {"Vzz_1e21_V_per_m2": -14.9, "asymmetry": 0.0}}}, "structure": {"cell": {"a": 7.205, "c": 4.404}, "sites": [["Y", "3f", 0.4299, 0, 0], ["Pd", "3g", 0.7588, 0, 0.5], ["Sn", "1a", 0, 0, 0], ["Sn", "2d", "1/3", "2/3", 0.5]], "relaxed_in": "r²SCAN", "starting_structure": "a calculated one from the Open Quantum Materials Database"}, "ground_state": {"method": "r²SCAN", "program": "our DFT code", "energy_above_hull_meV_per_atom": 99, "magnetic_order": "none"}, "notes_on_the_results": {"notes": ["By Löwdin's projections, Pd's d orbitals hold 9.32 electrons, and dxy + dx²−y² − (dxz + dyz)/2 − dz² is −0.03, with z along the axis of Vzz. These counts move charge from anions to cations, so they compare only between sites with like neighbours, and to about 0.03 electron. A positive imbalance makes Vzz more positive, but uneven p orbitals, which aren't counted, often outweigh it.", "At Y, Sn1 and Sn2, a coarser mesh of k-points may change the gradient by up to a quarter, or by 0.04 × 10²¹ V/m² where it is small.", "Where the asymmetry is near 1, Vzz's sign and axis say little.", "The remaining notes are on the crystal's structure and ground state.", "The crystal lies 99 meV per atom above another structure of this formula, one from the Materials Project in space group Pnma."]}, "run_times": {"this_property": ["Our DFT code, r²SCAN single point with electric field gradients (9 atoms, 2,736 k-points): 45 s on 16 vCPUs (Intel Xeon).", "Our DFT code, r²SCAN single point with electric field gradients (9 atoms, 1,215 k-points): 75 s on 4 vCPUs (Intel Xeon).", "Our DFT code, r²SCAN single point (9 atoms, 539 k-points): 56 s on 4 vCPUs (Intel Xeon).", "Together these used 21 vCPU-minutes."]}}